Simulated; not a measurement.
{"formula": "Ag2BeSnS4", "space_group": "I-4", "property": "point defect", "of": {"defect": "Ag on Sn's site"}, "method": {"name": "HSE06 supercell at one k-point, with the atoms held where r²SCAN left them after a search in PBEsol, and corrected for its size", "program": "VASP 6.6.1, with our DFT code for the band gap and the permittivities, and pydefect 0.10.1 for the correction"}, "notes": ["Charges from +3 to −3 were calculated, in a supercell of 48 atoms whose images lie 10.4 Å apart. There, at one mean-value k-point, away from Γ, VASP relaxed 20 defect structures with PBEsol, and then, with r²SCAN, the best at each charge that the defect held. A relaxation stops, often at its first step in the second functional, once it is predicted to gain under 4 meV more in the first or 8 meV in the second, and that gain is counted. One that runs out of steps may have up to 50 meV left. The size correction (after Kumagai and Oba) uses a static permittivity of 9.5 to 9.7 by axis.", "VASP then ran HSE06 on seven of the defect's structures and on the perfect cell, with the atoms held. Those are the states that were stable in r²SCAN or might become so, with any other spin that lay lowest in PBEsol but that neither of the two could hold, and the hybrid hasn't tested any other charge. The valence-band top is the perfect cell's highest level, moved by r²SCAN's step from its k-point to the true top, and the gap of 2.1 eV is HSE06's by our DFT code. These values leave out spin–orbit coupling, which hardly changes the ground state's gap.", "Each charge's spin was chosen at a k-point that splits degenerate levels, and in PBEsol unless another came close there, so a higher one may be the true one. Only the nearest neighbours are listed, so longer bonds may be left out.", "The remaining notes are on the crystal's structure and ground state.", "r²SCAN puts Cu's and Ag's filled d levels too high, so such a compound's gap is typically 0.6 to 1.1 eV too narrow, and can close."], "caution": "Some of these results are doubtful; see the notes after them.", "values": {"host_band_gap_eV": 2.08, "stable_charges": [1, 0, -1, -2, -3], "transition_levels": [{"charges": "+1/0", "above_valence_band_eV": 0.19, "below_conduction_band_eV": 1.88}, {"charges": "0/-1", "above_valence_band_eV": 0.63, "below_conduction_band_eV": 1.45}, {"charges": "-1/-2", "above_valence_band_eV": 1.23, "below_conduction_band_eV": 0.84}, {"charges": "-2/-3", "above_valence_band_eV": 1.94, "below_conduction_band_eV": 0.13}]}, "structure": {"cell": {"a": 5.734, "c": 10.32}, "sites": [["Ag", "2a", 0, 0, 0], ["Ag", "2c", 0, 0.5, 0.25], ["Be", "2b", 0, 0, 0.5], ["Sn", "2d", 0, 0.5, 0.75], ["S", "8g", 0.2079, 0.2273, 0.6133]], "relaxed_in": "r²SCAN", "starting_structure": "a calculated one from the Alexandria database"}, "ground_state": {"method": "r²SCAN", "program": "our DFT code", "energy_above_hull_meV_per_atom": 2, "magnetic_order": "none"}, "notes_on_the_results": {"notes": ["As the Fermi level rises through the gap, the defect's charge goes from +1 to 0, then −1, then −2, then −3. (+1/0) lies 0.19 eV above the valence-band top and 1.88 eV below the conduction-band bottom. (0/−1) lies 0.63 eV above the valence-band top and 1.45 eV below the conduction-band bottom. (−1/−2) lies 1.23 eV above the valence-band top and 0.84 eV below the conduction-band bottom. (−2/−3) lies 1.94 eV above the valence-band top and 0.13 eV below the conduction-band bottom.", "Counting from the valence-band top, the study from r²SCAN's energies, in the same gap, has (0/−1) at 0.95 eV; (−1/−2) at 1.45 eV.", "At a charge of −3, it has 4 S at 2.51 to 2.55 Å, where Sn had 4 S at 2.42 Å. At a charge of −2, with one unpaired electron and 63% of the atoms' spin on two S and one Ag, it has 4 S at 2.46 to 2.53 Å, where Sn had 4 S at 2.42 Å. At a charge of −1, with two unpaired electrons and 63% of the atoms' spin on one Ag and four S, it has 4 S at 2.47 to 2.50 Å, where Sn had 4 S at 2.42 Å. At a charge of 0, with one unpaired electron and 39% of the atoms' spin on two S, it has 4 S at 2.46 to 2.51 Å, where Sn had 4 S at 2.42 Å. At a charge of +1, with two unpaired electrons and 43% of the atoms' spin on two S and one Ag, it has 4 S at 2.47 Å, where Sn had 4 S at 2.42 Å.", "Where Ag has a partly filled d or f shell, its levels are less sure, since its structures and spins come from semilocal functionals, and a hybrid too can misplace such a shell. That near the conduction-band bottom, and at so high a charge, (−2/−3) may not lie in the gap at all, given the error of the correction for the cell's size.", "In r²SCAN another spin lay about as low at a charge of 0 and −1. The hybrid may not have been run with that spin, so such a charge may be more stable than it seems here."], "on_the_method": {"known_error": "This sort of defect wasn't checked systematically, but donors' levels deeper than 0.1 eV were 0.3 eV from measured ones on average, and anion vacancies' 0.5 eV."}}, "run_times": {"this_property": ["Our DFT code, r²SCAN single point (8 atoms, 4×4×4 k-mesh): 7 s on 4 vCPUs (AMD EPYC).", "Our DFT code, HSE06 single point with band energies (8 atoms, 5×5×5 k-mesh, bands at 3 k-points): 65 s on 16 vCPUs (AMD EPYC).", "Our DFT code, r²SCAN single point with band energies (8 atoms, 5×5×5 k-mesh, bands at 4 k-points): 8 s on 4 vCPUs (AMD EPYC).", "Our DFT code, r²SCAN DFPT Γ-point phonons, permittivity and Born charges with their ground state (8 atoms, 128 k-points, further k-points of its own for the field's response): 47 s on 16 vCPUs (AMD EPYC).", "pydefect, finite-size charge corrections, 37 runs: 2 to 4 s each on 4 vCPUs (AMD EPYC), summing to 80 s.", "Its runs, timed or not, include those on the perfect crystal, and the semilocal search for the defect's structures."]}}